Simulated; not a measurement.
{"formula": "Na4Se3S", "space_group": "P3m1", "property": "electric field gradients and quadrupole couplings", "method": {"name": "r²SCAN", "program": "dft", "known_error": "In our tests on 74 crystals, 83 quadrupole couplings of various elements lay typically 10% from the measured ones, and within 25% four times in five, though small ones can be far off."}, "notes": ["The gradients are for atoms at rest. Vzz is the tensor's principal value of largest size. A coupling is the size of eQVzz/h, for the isotope's tabulated quadrupole moment Q (Stone, IAEA, INDC(NDS)-0833, 2021). A site's number counts its element's sites in the structure's order."], "structure": {"cell": {"a": 4.608, "c": 10.628}, "sites": [["Na", "1a", 0, 0, 0], ["Na", "1a", 0, 0, 0.492], ["Na", "1b", "1/3", "2/3", 0.234], ["Na", "1c", "2/3", "1/3", 0.7467], ["Se", "1b", "1/3", "2/3", 0.6301], ["Se", "1b", "1/3", "2/3", 0.86], ["Se", "1c", "2/3", "1/3", 0.3519], ["S", "1c", "2/3", "1/3", 0.1348]], "relaxed_in": "r²SCAN", "starting_structure": "a calculated one from the Open Quantum Materials Database"}, "values": {"sites": {"Na1": {"Vzz_1e21_V_per_m2": 0.25, "asymmetry": 0.0, "Vzz_axis": "along c", "isotope": "23Na", "quadrupole_coupling_size_MHz": 0.634, "highest_NQR_line_MHz": 0.317}, "Na2": {"Vzz_1e21_V_per_m2": 0.152, "asymmetry": 0.0, "Vzz_axis": "along c", "isotope": "23Na", "quadrupole_coupling_size_MHz": 0.383, "highest_NQR_line_MHz": 0.191}, "Na3": {"Vzz_1e21_V_per_m2": 0.043, "asymmetry": 0.0, "Vzz_axis": "along c", "isotope": "23Na", "quadrupole_coupling_size_MHz": 0.109, "highest_NQR_line_MHz": 0.055}, "Na4": {"Vzz_1e21_V_per_m2": -0.005, "asymmetry": 0.0, "Vzz_axis": "along c", "isotope": "23Na", "quadrupole_coupling_size_MHz": 0.013, "highest_NQR_line_MHz": 0.006}, "Se1": {"Vzz_1e21_V_per_m2": 62.2, "asymmetry": 0.0}, "Se2": {"Vzz_1e21_V_per_m2": 61.8, "asymmetry": 0.0}, "Se3": {"Vzz_1e21_V_per_m2": 64.2, "asymmetry": 0.0}, "S": {"Vzz_1e21_V_per_m2": 26.6, "asymmetry": 0.0, "isotope": "33S", "quadrupole_coupling_size_MHz": 44.6, "highest_NQR_line_MHz": 22.3}}}, "ground_state": {"method": "r²SCAN", "program": "dft", "energy_above_hull_meV_per_atom": 6, "magnetic_order": "none"}, "notes_on_the_results": {"notes": ["The remaining notes are on the crystal's structure and ground state.", "At its size, the gap in r²SCAN is typically 20 to 40% too narrow, by our tests, and can be under half the real one."]}, "run_times": {"this_property": ["r²SCAN single point with electric field gradients (8 atoms, 243 k-points): 15 s on 4 vCPUs (Intel Xeon)."]}}